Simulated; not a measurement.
{"formula": "CrCmPoO6", "space_group": "P-31c", "property": "band gap", "method": {"name": "HSE06, without phonons or spin–orbit coupling, but for the values that name the coupling", "program": "dft", "known_error": "We have no test on such magnets, and in our tests on four magnetic dioxides of actinides HSE06 missed the measured gap by 0.3 eV on average."}, "notes": ["Whether the gap is direct is judged in the zone of the magnetic cell, which is twice as large as the crystal's primitive cell and folds its bands.", "HSE06 can hold up moments and open a false gap in a compound that is really a metal, as many with one d electron or a mixed valence are.", "That is with the moments along c, and is only an estimate, since a magnet's band edges may be other states in the two methods.", "The remaining notes are on the crystal's structure and ground state.", "Nearly all the compounds of Cm and Po from which the hull is built are copies of like elements' compounds, so a missing competing phase is likelier than usual.", "r²SCAN can choose the wrong magnetic order, or give one to a crystal that really has none."], "caution": "The crystal's structure or ground state is in some doubt; see the notes after the results.", "structure": {"cell": {"a": 5.292, "c": 10.024}, "sites": [["Cr", "2c", "1/3", "2/3", 0.25], ["Cm", "2b", 0, 0, 0], ["Po", "2d", "2/3", "1/3", 0.25], ["O", "12i", -0.0194, 0.3518, 0.6403]], "relaxed_in": "r²SCAN", "starting_structure": "a guess, made by putting other elements into another crystal's structure, with its cell estimated from like compounds, by learned potentials and a fit to DFT's volumes"}, "values": {"band_gap_eV": 1.69, "gap_type": "direct", "least_direct_gap_eV": 1.69, "band_gap_with_spin_orbit_eV": 1.66}, "ground_state": {"method": "r²SCAN", "program": "dft", "energy_above_hull_meV_per_atom": 137, "band_gap_eV": 0.54, "band_gap_with_spin_orbit_eV": 0.52, "magnetic_order": "antiferromagnetic"}, "notes_on_the_results": {"notes": ["The gap with spin–orbit coupling is HSE06's, less the 0.03 eV that the coupling takes from the gap in r²SCAN on this structure.", "The coupling changes the ground state's gap by at most a third, and on average narrows its direct gaps by under a third of the least one, so the bands are taken not to be inverted by it.", "The remaining notes are on the crystal's structure and ground state.", "A non-collinear magnetic order, of which none was calculated, is likely to be lower.", "The ground state's band edges weren't searched for again with spin–orbit coupling, so its gap with that may be too wide."]}, "run_times": {"this_property": ["HSE06 single point with band energies (36 atoms, 16 k-points, bands at 5 k-points, spin-polarised): 11 min on 32 vCPUs (Intel Xeon)."]}}